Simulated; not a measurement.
{"formula": "Cu2ZnGeS4", "space_group": "Pmn2_1", "property": "point defect", "of": {"defect": "Zn vacancy"}, "method": {"name": "HSE06 supercell at one k-point, with the atoms held where r²SCAN left them after a search in PBEsol, and corrected for its size", "program": "VASP 6.6.1, with our DFT code for the band gap and the permittivities, and pydefect 0.10.1 for the correction", "known_error": "This sort of defect wasn't checked systematically, but donors' levels deeper than 0.1 eV were 0.3 eV from measured ones on average, and anion vacancies' 0.5 eV."}, "notes": ["Charges from +2 to −2 were calculated, in a supercell of 64 atoms whose images lie 11.6 Å apart. There, at one mean-value k-point, away from Γ, VASP relaxed 21 defect structures with PBEsol, and then, with r²SCAN, the best at each charge that the defect held. A relaxation stops, often at its first step in the second functional, once it is predicted to gain under 4 meV more in the first or 8 meV in the second, and that gain is counted. One that runs out of steps may have up to 50 meV left. The size correction (after Kumagai and Oba) uses a static permittivity of 9.3 to 10.2 by axis.", "At a charge of 0 or above, the vacancy's holes can bond the anions around it in many ways. So further starting structures brought those anions together, or moved one towards the empty site. The most promising new structures, if any, were also relaxed in r²SCAN, and count where it finds them clearly lower. A still lower one isn't ruled out.", "The remaining notes are on the crystal's structure and ground state.", "A real form can lie above another if it is made at high pressure or temperature. DFT can also misrank two forms, as r²SCAN puts rutile above anatase, and hcp Co above bcc.", "r²SCAN puts Cu's and Ag's filled d levels too high, so such a compound's gap is typically 0.6 to 1.1 eV too narrow, and can close."], "caution": "Some of these results are doubtful; see the notes after them.", "values": {"host_band_gap_eV": 1.77, "stable_charges": [0, -1, -2], "further_charges_may_be_stable": true, "transition_levels": [{"charges": "0/-1", "above_valence_band_eV": null, "below_conduction_band_eV": null}, {"charges": "-1/-2", "above_valence_band_eV": null, "below_conduction_band_eV": null}]}, "structure": {"cell": {"a": 7.414, "b": 6.482, "c": 6.17}, "sites": [["Cu", "4b", 0.2492, 0.17, 0], ["Zn", "2a", 0, 0.3437, 0.4924], ["Ge", "2a", 0, 0.6672, 0.9924], ["S", "2a", 0, 0.341, 0.8723], ["S", "2a", 0, 0.678, 0.3571], ["S", "4b", 0.2441, 0.8379, 0.8686]], "relaxed_in": "r²SCAN", "starting_structure": "a calculated one from the Materials Project"}, "ground_state": {"method": "r²SCAN", "program": "our DFT code", "energy_above_hull_meV_per_atom": 6, "magnetic_order": "none"}, "notes_on_the_results": {"notes": ["VASP then ran HSE06 on two of the defect's structures and on the perfect cell, with the atoms held. Those are the states that were stable in r²SCAN or might become so, and the hybrid hasn't tested any other charge. The valence-band top is the perfect cell's highest level, moved by r²SCAN's step from its k-point to the true top, and the gap of 1.8 eV is HSE06's by our DFT code.", "A carrier is widely spread in the hybrid. In so small a cell its exchange with itself and the size correction then make its level too deep, so that isn't settled. In our tests such acceptors came out 0.15 to 0.35 eV deeper than measured.", "As the Fermi level rises through the gap, the defect's charge goes from 0 to −1, then −2. (0/−1) isn't settled: at a charge of 0, a further hole may well be held like the one before it, but this method can't show by how much. (−1/−2) isn't settled, and came out 0.52 eV above the valence-band top and 1.26 eV below the conduction-band bottom. It isn't known whether the defect can turn positive.", "Counting from the valence-band top, the study from r²SCAN's energies, in the same gap, has (0/−1) not settled; (−1/−2) not settled. Not all of that study's levels are settled.", "At a charge of −2, its 4 nearest S (at first 2.32 to 2.36 Å away) move about 0.1 Å inwards. At a charge of −1, with one unpaired electron, its 4 nearest S (at first 2.32 to 2.36 Å away) move about 0.1 Å inwards.", "At a charge of −1 a carrier has a wide orbital, which in so small a cell gains up to 0.11 eV too much by exchange with itself, so it may be bound that much less.", "The study in r²SCAN has these doubts, which the hybrid hasn't tested. With the Fermi level at the conduction-band bottom, Cu on Zn's site and a distant vacancy of Cu together cost 0.7 eV less, so there this vacancy may turn into such a pair.", "The remaining notes are on the crystal's structure and ground state.", "The crystal lies 6 meV per atom above another structure of this formula, one from our own calculations in space group I-4."]}, "run_times": {"this_property": ["Our DFT code, r²SCAN single point (16 atoms, 36 k-points): 16 s on 4 vCPUs (AMD EPYC).", "Our DFT code, HSE06 single point with band energies (16 atoms, 54 k-points, bands at 1 k-point): 2.0 min on 16 vCPUs (AMD EPYC).", "Our DFT code, r²SCAN single point with band energies (16 atoms, 64 k-points, bands at 4 k-points): 22 s on 4 vCPUs (AMD EPYC).", "Our DFT code, r²SCAN DFPT Γ-point phonons, permittivity and Born charges with their ground state (16 atoms, 96 k-points, 294-point k-mesh for the density and further k-points of its own for the field's response): 3.4 min on 16 vCPUs (AMD EPYC).", "pydefect, finite-size charge corrections, 15 runs: 2 to 3 s each on 4 vCPUs, summing to 32 s.", "Its runs, timed or not, include those on the perfect crystal, and the semilocal search for the defect's structures."]}}